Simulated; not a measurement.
{"formula": "BaAu2Al3", "space_group": "C2/m", "property": "orbital make-up of the electronic states", "method": {"name": "r²SCAN, with Löwdin's projections of the states", "program": "our DFT code", "known_error": "In our tests on 61 crystals, our DFT code and VASP agreed within 0.05 eV on a centre and 1 point on a share nine times in ten, but another choice of orbitals often changes a share by 10 to 60% of itself, and typically moves a centre by 0.1 eV, or by 0.3 for an early metal's d and 0.7 for a metal's p."}, "notes": ["Our DFT code projects the states on free atoms' orbitals, made orthogonal by Löwdin's method, and our own script averages over energy, so counts and shares are approximate.", "A shell's centre is the mean energy of the middle 80% of its filled states, over all its element's atoms, and its marks are the means around their 10% and 90% points. Its count includes its share of the bonds, so a formally empty shell has one too.", "Energies are from the Fermi level, and states are counted down to −12 eV, or −17 for Ba 5p and Al 3p. A shell may have gaps between its marks, so its centre is a mean and needn't be a level. Weight in a distant band can pull a mark far out, and the centre too.", "Densities of states are of both spins, and are converged to about 5%, except beside narrow peaks and in dips. Those at the Fermi level are averaged over about 0.1 eV, so beside a steep edge they take in its tail.", "The rest of the states lies in shells that aren't named, such as most elements' outer s, or in no orbital, as between the atoms. Most metals' empty p shells aren't projected on, so their neighbours' counts and shares take in part of that weight.", "The empty d shell of Ba is projected on for the shares, and not for the counts.", "The d shell of Ba is wide enough to take in part of the neighbours' states, so its weight at the Fermi level can be too high.", "These states are calculated without spin–orbit coupling, which would split Au 5d and Ba 5p."], "structure": {"cell": {"a": 16.455, "b": 4.318, "c": 8.231, "beta": 113.68}, "sites": [["Ba", "4i", 0.1521, 0, 0.0708], ["Au", "4i", 0.1784, 0, 0.6291], ["Au", "4i", 0.4794, 0, 0.8084], ["Al", "4i", 0.0281, 0, 0.3601], ["Al", "4i", 0.3174, 0, 0.5615], ["Al", "4i", 0.4062, 0, 0.3362]], "relaxed_in": "r²SCAN", "starting_structure": "a calculated one from the Alexandria database"}, "values": {"filled_shells": {"Ba 5p": {"electrons_per_atom": 6.0, "centre_eV": -13.72, "lower_mark_eV": -13.9, "upper_mark_eV": -13.2}, "Au 5d": {"electrons_per_atom": 9.6, "centre_eV": -5.57, "lower_mark_eV": -6.6, "upper_mark_eV": -4.2}, "Al 3p": {"electrons_per_atom": 2.4, "centre_eV": -3.7, "lower_mark_eV": -8.2, "upper_mark_eV": -0.5}}, "states_at_the_fermi_level_per_eV_per_atom": 0.35, "mean_states_per_eV_per_atom_in_ranges_from_the_fermi_level": {"−1.5 to 0 eV": 0.41, "−0.3 to 0 eV": 0.36, "0 to 0.3 eV": 0.35, "0 to 1.5 eV": 0.36}, "shares_at_the_fermi_level_percent": {"Al 3p": 44, "Ba 5d": 27, "Au 5d": 7, "the rest": 22}, "states_at_the_fermi_level_per_eV_per_atom_of_its_element": {"Ba 5d": 0.58, "Au 5d": 0.071, "Al 3p": 0.31}}, "ground_state": {"method": "r²SCAN", "program": "our DFT code", "energy_above_hull_meV_per_atom": 57, "magnetic_order": "none"}, "notes_on_the_results": {"notes": ["Within 1.5 eV of the Fermi level the density of states, per eV and atom and averaged over about 0.1 eV, is highest (0.48) at −0.45 eV. Within 1.5 eV of the Fermi level it is lowest (0.27) at +1.35 eV."]}, "run_times": {"this_property": ["Our DFT code, r²SCAN single point with density of states, 2 runs (12 atoms, 405 k-points, 2,304-point k-mesh for the density of states): 46 to 54 s each on 16 vCPUs (AMD EPYC).", "Of these, the runs added for the analysis of the shells (methods run: r²SCAN) used 12 vCPU-minutes.", "Of these, the runs added for the analysis of the Fermi level (methods run: r²SCAN) used 14 vCPU-minutes.", "A calculation may also rest on runs that weren't added for it."]}}